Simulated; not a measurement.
{"formula": "KSrPuCl6", "space_group": "P-31c", "property": "effective masses", "method": {"name": "r²SCAN+rVV10 without spin–orbit coupling or phonons, as the bare bands' conductivity masses, averaged over each edge's carriers at 300 K", "program": "The DFT code and BoltzTraP2 26.3.1"}, "notes": ["A carrier's mass is the harmonic mean over directions.", "The distance to the next band is the least at one k-point, among the states within 0.1 eV of the edge.", "The masses are averaged over magnetic domains.", "A density-of-states mass is that of one band with both spins which would hold as many carriers.", "The moments are held in their order, which a real crystal may have lost at 300 K. Another order, even of nearly the same energy, can halve or double a heavy mass.", "Values are capped at 50 mₑ. A heavier mass is only rough, and the interpolation's noise can make it far too light.", "In reality an actinide's 5f bands are much changed by spin–orbit coupling and by correlation, which are left out, so the figures for any edge that is made of them are only a rough guide.", "The remaining notes are on the crystal's structure and ground state.", "A partly filled 5f shell has several states in r²SCAN, and a calculation can end in one that is up to 0.1 eV per atom above the lowest, with another gap and another ranking of the magnetic orders.", "r²SCAN puts the filled 5f levels of plutonium too high and the empty ones too low, so the real gap may be much wider than r²SCAN's, as it was by 1.5 to 2 eV in our tests of three dioxides.", "With spin–orbit coupling a gap in r²SCAN+rVV10 is usually too narrow, so it needn't be nearer the real one than the gap without.", "r²SCAN+rVV10 can choose the wrong magnetic order, or give one to a crystal that really has none."], "caution": "Some of these results are doubtful; see the notes after them.", "values": {"electron_mass_mₑ": "over 50", "electron_masses_by_direction_mₑ": {"in the ab plane": "over 50", "along c": "over 50"}, "electron_density_of_states_mass_mₑ": 21, "effective_density_of_conduction_states_at_300_K_per_cm3": 2.3e+21, "conduction_bottom_at": "M", "distance_to_the_next_conduction_band_of_its_spin_eV": 0.0, "distance_to_the_conduction_bottom_of_the_other_spin_eV": 1.65, "hole_mass_mₑ": "over 50", "hole_density_of_states_mass_mₑ": 24, "effective_density_of_valence_states_at_300_K_per_cm3": 3e+21, "valence_top_at": "L", "distance_to_the_next_valence_band_of_its_spin_eV": 0.0, "distance_to_the_valence_top_of_the_other_spin_eV": 2.54}, "structure": {"cell": {"a": 7.4, "c": 12.376}, "sites": [["K", "2b", 0, 0, 0], ["Sr", "2c", "1/3", "2/3", 0.25], ["Pu", "2d", "2/3", "1/3", 0.25], ["Cl", "12i", 0.0161, 0.3681, 0.6292]], "relaxed_in": "r²SCAN+rVV10", "starting_structure": "a calculated one from the Alexandria database"}, "ground_state": {"method": "r²SCAN+rVV10", "program": "dft", "energy_above_hull_meV_per_atom": 75, "magnetic_order": "ferromagnetic", "kind_of_order_is_decided_in_this_method": false}, "notes_on_the_results": {"notes": ["Electrons, whose edge lies at M: 270 mₑ in the ab plane and 1800 along c, with a harmonic mean of 380. Their density-of-states mass, that of one band with both spins which would hold as many carriers as all their valleys do, is 20.5 mₑ. At the edge's own wavevector, the next band of its spin lies 0.01 eV higher. Among the states within 0.1 eV of the edge, that vertical distance falls to zero. The other spin's edge lies about 1.65 eV higher.", "The valence band comes within 0.02 eV of its top at M too.", "Holes, whose edge lies at L: 5300 mₑ in all directions. Their band comes within 0.02 eV of that edge at M, where the gap counts as direct. Their density-of-states mass, that of one band with both spins which would hold as many carriers as all their valleys do, is 24.2 mₑ. Two bands of one spin meet at the edge, to within 5 meV. The other spin's edge lies about 2.54 eV lower.", "HSE06 puts the valence top at Γ, so the holes' masses may differ from these.", "The gap of these bands, 1.13 eV, is well under HSE06's, 3.70, so their edges may be other states than the real ones, or have other shapes.", "The interpolation failed our checks on a uniform k-mesh of 108 points, so these masses are from one of 256, with any finer points near the band edges.", "The remaining notes are on the crystal's structure and ground state.", "The ground state's moments on plutonium are the spins alone, without the orbital moments that spin–orbit coupling brings. The real moments on plutonium, and their order, may be quite different, or they may vanish.", "The magnetic order is undecided, since the lowest states are too close to rank with confidence. The spins lie 7.4 Å or more apart and hardly couple, so they would be paramagnetic at all but the lowest temperatures.", "A distortion to a lower symmetry strains the crystal by up to 0.5% and shifts atoms by up to 0.02 Å, which is averaged out in the structure that is given."], "on_the_method": {"known_error": "We have no test on magnets or on bands as narrow as its electrons' and holes', whose masses depend strongly on the functional, and whose real carriers often hop as small polarons."}}, "run_times": {"this_property": ["r²SCAN+rVV10 single point with band energies, 8 runs (18 atoms, 60 k-points, spin-polarised): from 1.8 min (bands at 34 k-points) to 6.6 min (bands at 320 k-points) on 16 vCPUs (Intel Xeon), summing to 33 min.", "BoltzTraP2, band interpolation and Boltzmann transport, 2 runs (18 atoms, 10 bands): 4 s (34 irreducible k-points) and 4 s (78 irreducible k-points) on 4 vCPUs (AMD EPYC).", "Together these used 8.7 vCPU-hours."]}}